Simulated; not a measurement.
{"formula": "Ti3Ni4Ga2", "space_group": "P-3m1", "property": "optical response and colour of a metal", "method": {"name": "r²SCAN", "program": "dft", "known_error": "In our tests on 21 metals, its reflectance near 633 nm missed the measured one by 4 percentage points in the median, but by 19 to 28 in copper, TiN and AuAl₂, and in an earlier test by 38 in VN."}, "notes": ["The spectrum is that of independent particles, without local fields or spin–orbit coupling. The free electrons' damping isn't calculated, but taken as 0.1 eV. The transitions between bands are smeared by 0.1 eV, and their lifetimes, which would smooth peaks and dips, are left out.", "A reflectance is a flat surface's at normal incidence, and the colour is that of its mirror reflection in daylight. They and ε are means over polarisations. The film is free-standing and has that mean ε, and the sunlight is AM1.5G. The sphere is far smaller than the wavelength, and a value for a range is a mean over photon energy. The dip is the lowest clear local minimum from 390 to 750 nm, and its place is only rough.", "The lowest plasmon is taken as the first energy at which ε₁ rises through zero with an ε₂ under 2, or under 5 if that zero is sharp. The strongest peak of energy loss can lie far higher. Over 8 eV ε₁ often grazes zero, so the plasmon can be many eV wide, and another zero could have counted. Its energy hasn't been tested against measurement."], "structure": {"cell": {"a": 4.129, "c": 7.825}, "sites": [["Ti", "1a", 0, 0, 0], ["Ti", "2d", "1/3", "2/3", 0.4193], ["Ni", "2c", 0, 0, 0.3377], ["Ni", "2d", "1/3", "2/3", 0.0911], ["Ga", "2d", "1/3", "2/3", 0.779]], "relaxed_in": "r²SCAN", "starting_structure": "a calculated one from the Alexandria database"}, "values": {"unscreened_plasma_energy_of_free_electrons_eV": 2.12, "least_unscreened_plasma_energy_over_polarisations_eV": 2.0, "polarisation_of_plasmon_and_onset": "along c", "lowest_plasmon_eV": 15.74, "interband_onset_eV": null, "reflectance_percent": {"450 nm": 53, "550 nm": 50, "633 nm": 46, "650 nm": 46}, "permittivity_at_633_nm": {"ε1": 8.3, "ε2": 17}, "dip_in_reflectance": {"wavelength_nm": 630, "reflectance_percent": 46}, "interband_ε2": {"0.5 eV": 86, "0.75 eV": 49, "1 eV": 32, "1.25 eV": 27, "1.5 eV": 26, "2 eV": 17, "3 eV": 20, "5 eV": 9.1}, "colour_CIELAB": {"L*": 76, "a*": -4, "b*": -3, "C*": 5}, "sunlight_absorbed_by_an_opaque_piece_percent": 45, "daylight_through_a_10_nm_film_percent": 21, "width_of_hyperbolic_range_eV": 0.0, "absorption_of_a_small_sphere_in_water_um2_per_um3": {"400 to 700 nm": 11, "700 to 1350 nm": 5.3}, "mean_interband_ε2_from_800_to_2500_nm": 40}, "ground_state": {"method": "r²SCAN", "program": "dft", "energy_above_hull_meV_per_atom": 35, "magnetic_order": "none"}, "notes_on_the_results": {"notes": ["The free electrons' plasma energy is 2.12 eV (2.0 across c and 2.3 along c). The plasmon is given for light polarised along c, where the crystal conducts best. That polarisation's ε₁ first rises through zero at 0.24 eV, but with an ε₂ of 151 that is too damped to count as a plasmon. The lowest zero that is sharp, or has little loss, is the plasmon at 15.74 eV.", "Up to 8 eV, the mean ε₂ of the transitions between bands has a local peak of 25 at 2.4 eV. For light polarised along c, the ε₂ of the transitions between bands is already over 1 at 0.3 eV, the lowest energy that is looked at, so no onset is given. A clear window, in which it stays under 1 just above the plasmon, is looked for only where the plasmon lies under 5 eV.", "The absorption of a small sphere of it in water has no strong, clear peak between 0.5 and 5 eV, but rises to 59 μm² per μm³ by 5 eV. The sphere's plasmon needs ε₁ near −3.5 and a small ε₂.", "From 0.71 eV to 1.59 eV, ε₁ is negative for one polarisation and positive for another, and that is the widest of several such stretches. But to count as hyperbolic it has to be larger in size than ε₂ in both, and no such range is 0.05 eV wide. Within that stretch it comes nearest at 1.10 eV, where ε is 6.6 + 26i across c and −6.9 + 29i along c."]}, "run_times": {"this_property": ["r²SCAN single point with independent-particle optics (9 atoms, 576 k-points, 72 empty bands, k·p interpolation between the k-points): 98 min on 4 vCPUs (AMD EPYC)."]}}